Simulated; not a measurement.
{"formula": "Cs4KLiGa2F12", "space_group": "R-3m", "property": "elastic stiffness", "method": {"name": "r²SCAN, from the stresses under strains of about 1% with the atoms relaxed, at 0 K", "program": "dft", "known_error": "In our tests of r²SCAN on semiconductors and insulators without moments, the bulk modulus was typically 6% from the measured one (167 crystals), and the shear modulus 4%, mostly too high (57)."}, "notes": ["The constants are the independent ones, in Voigt's notation, with x along a and y in the plane of a and b.", "The first three moduli are a polycrystal's, as Hill's means of Reuss's and Voigt's bounds, and they give the sound speeds and the Debye temperature. The hydrostatic bulk modulus is a single crystal's, in the limit of zero pressure. The minimum conductivity is Cahill's estimate of what vibrations alone would carry in the same solid fully disordered, at high temperature, and isn't the crystal's.", "An elastically stable crystal can still have unstable vibrations.", "The remaining notes are on the crystal's structure and ground state.", "The gap of a halide in r²SCAN is typically 25 to 35% too narrow, by our tests."], "structure": {"cell": {"a": 6.311, "c": 30.552}, "sites": [["Cs", "6c", 0, 0, 0.1331], ["Cs", "6c", 0, 0, 0.2862], ["K", "3a", 0, 0, 0], ["Li", "3b", 0, 0, 0.5], ["Ga", "6c", 0, 0, 0.416], ["F", "18h", 0.1369, 0.8631, 0.4556], ["F", "18h", 0.143, 0.857, 0.6181]], "relaxed_in": "r²SCAN", "starting_structure": "a calculated one from the Materials Project"}, "values": {"bulk_modulus_GPa": 36.0, "shear_modulus_GPa": 16.5, "young_modulus_GPa": 42.9, "poisson_ratio": 0.3, "elastically_stable": true, "elastic_constants_GPa": {"C11": 57.4, "C12": 24.3, "C13": 23.6, "C33": 66.4, "C44": 14.9, "C14": -1.0}, "density_g_per_cm3": 4.47, "hydrostatic_bulk_modulus_GPa": 35.9, "bulk_modulus_bounds_GPa": [35.9, 36.0], "shear_modulus_bounds_GPa": [16.4, 16.6], "universal_anisotropy_index": 0.08, "bulk_over_shear_modulus": 2.18, "young_moduli_along_x_y_z_GPa": [43.7, 43.7, 52.8], "linear_compressibilities_along_x_y_z_per_TPa": [9.93, 9.93, 8.0], "longitudinal_sound_speed_km_per_s": 3.6, "transverse_sound_speed_km_per_s": 1.92, "mean_sound_speed_km_per_s": 2.15, "debye_temperature_K": 246, "minimum_lattice_thermal_conductivity_W_per_m_K": 0.61}, "ground_state": {"method": "r²SCAN", "program": "dft", "energy_above_hull_meV_per_atom": 0, "magnetic_order": "none"}, "run_times": {"this_property": ["r²SCAN relaxation in a fixed cell for the elastic constants, 5 runs (20 atoms, 64 k-points): from 8 s (1 step) to 19 s (5 steps) on 16 vCPUs (AMD EPYC), summing to 75 s."]}}